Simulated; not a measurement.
{"fragment": "Ni(CH2CHCH2)Cp", "formula": "NiC8H10", "covered_by": "Ni*, 24 in the cell, or 22.9 a nm²", "abbreviations": {"Cp": "cyclopentadienyl, C5H5"}, "face": "δ-Ni₂Si(100)", "about": "Part of a network of reactions for the thermal atomic layer deposition of Ni2Si on itself. The slab was cut from the crystal at rev-vdW-DF2's lattice (a = 5.016, b = 3.715, c = 7.040 Å), and is 6.9 Å thick, with its lowest 44% of atoms held and Ni outermost. In rev-vdW-DF2 it had the lowest surface energy, by only 1 to 3%, of 57 endings of 9 low-index faces that aren't polar, each in its smallest cell, at chemical potentials midway between those of the film's equilibria with its two neighbouring solids. In rev-vdW-DF2's tests of this slab with Cl, CO and an adatom, a finer k-mesh than the energies' moved an energy of adsorption by up to 0.007 eV (0.5%), a wider cell (where the site was the same) by 0.009 eV (0.7%), and more held layers by 0.07 eV (5.0%), where the percentages are of those energies' mean size. The film is taken to be this form of the crystal, though it may grow in another, or be amorphous.", "method": "Plane-wave PAW DFT in our DFT code. rev-vdW-DF2 made the structures and vibrations, from starts that learned potentials proposed, and r²SCAN+rVV10, optB88-vdW and RPBE are single points on those structures. optB88-vdW is close kin to rev-vdW-DF2, so their agreement shows little. RPBE has no dispersion, so it binds large fragments too weakly, to the slab and to each other. A star marks what is adsorbed. Energies are electronic, with no zero-point energy unless they say so. PET-MAD ran with D3 dispersion. The slab is Ni48Si24, with its lowest 32 atoms held, in a cell of 1.05 nm² by 25 Å, with a dipole correction. Its k-mesh is 2×2 shifted for structures and 3×3 for energies, which are extrapolated from a Gaussian smearing of 0.2 eV. Each energy had a search for lower electronic states. rev-vdW-DF2's also tested for a magnet, and the other methods have spin only where it found one. In a bond or a structure the slab's atoms are marked (s) and the layer's (l), and z is from the slab's highest atom under the layer alone. Atoms count as bonded within 1.22 times the sum of their covalent radii plus 0.1 Å, and hollows of different stacking aren't told apart. Wavenumbers are with the slab held still, so by the reduced mass the stretch of a bond to one of its atoms is too low, by up to about half where that atom is much the lighter. The layer is held still too, so the stretch of a heavy atom's bond to one of its light atoms can be several times too low. The layer serves as the surface. Its atoms stay near their places in the lowest arrangement found in which all touch the slab, and none of the slab's moves by over about 1.8 Å. Each energy is taken against that layer alone. Whatever the equation names is added to the whole layer. Whether such a layer would form, or last at a process's temperature, isn't tested here.", "the_layer_alone_in_rev-vdW-DF2": {"copies_by_their_bonds": {"Ni to 1 Ni": 8, "Ni to 3 Ni and 2 Si": 4, "Ni to 3 Ni": 4, "Ni to 1 Ni and 1 Si": 4, "Ni to 4 Ni and 1 Si": 4}, "contacts_of_bonding_length_between_copies": {"Ni–Ni": 72}}, "known_errors": ["Against 9 binding energies of H, O and small molecules on Ru, Rh and Ir, derived from measurements, the mean absolute error was 0.33 eV (29% of the mean size) in rev-vdW-DF2, 0.49 (43%) in r²SCAN+rVV10, 0.33 (29%) in optB88-vdW and 0.29 (25%) in RPBE. In rev-vdW-DF2, all of them were too strong. RPBE's error is mostly that of NH₃ and two alkanes, which it binds too weakly or not at all. In rev-vdW-DF2, 7 differences between them of over 0.2 eV (0.61 on average) were 25% off, and 100% had the right sign. So rev-vdW-DF2 missed our pass mark (0.2 eV and 25%, with differences under 50% off and 85% right in sign). Trends between faces are barely tested. No measured case had a halogen, a precursor or a large ligand, or was on Mo or a compound.", "In all 26 whole reactions that were checked against tabulated enthalpies (of metal halides, carbonyls and RuO₄), all four methods put the way from the gaseous precursor to the film too far uphill, by a mean 1.6 to 1.9 eV a molecule (47% to 57% of the mean size). Their spread doesn't show this error, and how it's shared among the steps is unknown.", "That check is of clean faces. Among spectators only two values were checked, water's binding among O on Ru and CO's barrier to burning among O on Rh (with 0.44 of a layer, against the measured 0.5), and the mean absolute error was 0.18 eV (20% of the mean size) in rev-vdW-DF2, 0.33 (37%) in r²SCAN+rVV10, 0.18 (21%) in optB88-vdW and 0.27 (30%) in RPBE. These are too few for a pass.", "A lower arrangement may exist. A fragment that is no step's reactant has seldom had such a start.", "Of 161 random states and tops on covered faces, a search twice as long from another seed found one lower by over 0.1 eV for 29 (18%), by 1.12 eV at most, and only a higher one for 25. It found one for 1 of the 2 that had none.", "In 14 random cases with no spin in the narrower cells, VASP's r²SCAN+rVV10 gave the saddles' heights over their two ends within 0.008 eV of this program's on average (1.0% of their mean size), and 0.04 eV at worst."], "search": "The learned potential PET-MAD relaxed 112 starts, and then 96 changes to the lowest. The starts brought the free molecule down onto the layer, and as that could bond its centre to the surface, 24 more were docked. Another learned potential relaxed the lowest again, with more starts. DFT relaxed 6 of the proposed structures. The given state is from one that was taken from the path of a step.", "reaction": "Ni(CH2CHCH2)Cp(g) → Ni(CH2CHCH2)(Cp)*", "its_energy_eV": {"covered": {"rev-vdW-DF2": -3.97, "r²SCAN+rVV10": -4.05, "optB88-vdW": -3.84, "RPBE": -1.65, "range": "2.40 eV, 71% of their mean size (0.21 eV without RPBE)", "signs": "agree"}, "clean": {"rev-vdW-DF2": -3.25, "r²SCAN+rVV10": -3.56, "optB88-vdW": -3.1, "RPBE": -1.29}}, "rise_from_the_clean_face_eV": {"rev-vdW-DF2": -0.72, "r²SCAN+rVV10": -0.48, "optB88-vdW": -0.73, "RPBE": -0.36, "range": "0.37 eV, 65% of their mean size (0.25 eV without RPBE)", "signs": "agree"}, "in_rev-vdW-DF2": {"bonded": "Ni to 5 Ni; C to 2 Ni (×2); C to 1 Ni (×5)", "bonded_on_the_clean_face": "Ni to 3 Ni and 2 Si; C to 2 Ni; C to 1 Ni (×5)", "bonds_to_the_slab_Å": {"Ni1–Ni(l)": [2.33, 2.39, 2.44, 2.46, 2.49], "C2–Ni(l)": [2.02, 2.12], "C5–Ni(l)": [2.03], "C7–Ni(l)": [2.03], "C10–Ni(l)": [2.02, 2.35], "C12–Ni(l)": [2.04], "C14–Ni(l)": [2.05], "C18–Ni(l)": [2.04]}, "own_bonds_Å": {"C2–C5": 1.45, "Ni1–C7": 2.18, "C5–C7": 1.47, "C10–C12": 1.49, "C12–C14": 1.46, "Ni1–C16": 1.98, "C14–C16": 1.46, "C10–C18": 1.46, "C16–C18": 1.45}, "bader_charge_e": -0.62, "bader_charges_e": {"Ni1": 0.25, "C2": -0.21, "C5": -0.09, "C7": -0.22, "C10": -0.17, "C12": -0.16, "C14": -0.13, "C16": -0.12, "C18": -0.13}, "work_function_eV": {"the_layer_alone": 4.95, "with_it": 3.97}, "moment_of_the_cell_μB": {"the_layer_alone": 10.81, "with_it": 7.29}, "wavenumbers_cm-1": "89 95 106 125 136 158 166 185 197 258 332 333 361 372 415 466 502 558 644 665 684 708 720 744 748 837 838 848 874 896 908 910 967 976 978 990 1008 1153 1155 1172 1203 1262 1298 1309 1315 1357 1377 2695 2713 2746 2763 3002 3011 3025 3032 3049 3059", "structure_Å": "Ni1 0.00 0.00 3.35; C2 -3.84 -1.77 3.72; H3 -4.86 -1.96 4.17; H4 -3.10 -2.52 4.01; C5 -3.41 -0.38 3.77; H6 -4.19 0.37 3.91; C7 -2.05 0.05 4.10; H8 -1.44 -0.77 4.54; H9 -2.03 0.96 4.71; C10 2.84 1.85 3.58; H11 3.90 2.18 3.76; C12 1.78 2.90 3.60; H13 2.09 3.96 3.79; C14 0.63 2.34 4.30; H15 -0.11 2.96 4.80; C16 0.97 1.00 4.75; H17 0.55 0.56 5.67; C18 2.31 0.69 4.29; H19 2.95 -0.05 4.79; Ni(l) 0.12 0.22 1.03; Ni(l) 0.65 -1.89 1.91; Ni(l) -1.97 0.59 2.14; Ni(l) -0.21 2.30 2.43; Ni(l) 2.25 -0.09 2.42; Ni(l) -3.59 -1.04 1.85; Ni(l) -5.19 -2.71 2.38; Ni(l) 3.97 1.61 1.92; Ni(l) 1.42 4.05 1.95"}, "doubts": ["Some of these results are doubtful; see the notes after them."], "notes_on_the_results": {"doubts": ["Ni(CH2CHCH2)(Cp)* has a moment in r²SCAN+rVV10 that differs from rev-vdW-DF2's by over 2 μB, so that energy may include the slab's own magnetism.", "Ni(CH2CHCH2)(Cp)* has a ring that lies on the surface, and holds its Ni by only one carbon, so it's well on the way to splitting.", "In rev-vdW-DF2 2 of 6 starts of Ni(CH2CHCH2)(Cp)* didn't stay as they were. The lowest of those became Ni(Cp)* + CH2CHCH2*, 0.17 eV above the given state, which may be short-lived.", "Ni(CH2CHCH2)(Cp)* on the clean face has a ring that lies on the slab, and holds its Ni by only one carbon, so it's well on the way to splitting.", "The layer alone has a moment in r²SCAN+rVV10 that differs from rev-vdW-DF2's by over 2 μB, so that energy may include the slab's own magnetism."]}, "run_times": ["a search for a fragment's layers with the learned potential PET-MAD (97 atoms): 2,556 s on 16 vCPUs (AMD EPYC).", "anneals by molecular dynamics, and relaxations with a learned potential, and not DFT (96 atoms): 114 s on one shared H100.", "relaxations with a learned potential, and not DFT, 2 runs (96 to 115 atoms): 1 to 21 s each on one shared H100.", "rev-vdW-DF2 relaxation of a slab in our DFT code, 11 runs (96 to 115 atoms): 170 to 642 s each on 16 vCPUs (AMD EPYC, Intel Xeon).", "rev-vdW-DF2 single point on a slab in our DFT code, with a search for lower electronic states, 3 runs (96 atoms): 377 to 910 s each on 16 vCPUs (AMD EPYC, Intel Xeon).", "a search for a fragment's poses with the learned potential PET-MAD (115 atoms): 1,874 s on 16 vCPUs (AMD EPYC).", "r²SCAN+rVV10 single point on a slab in our DFT code, with a search for lower electronic states (96 atoms): 1,243 s on 16 vCPUs (Intel Xeon).", "optB88-vdW single point on a slab in our DFT code, with a search for lower electronic states (96 atoms): 943 s on 16 vCPUs (Intel Xeon).", "RPBE single point on a slab in our DFT code, with a search for lower electronic states (96 atoms): 274 s on 16 vCPUs (AMD EPYC).", "rev-vdW-DF2 single point on a slab in our DFT code, with a search for lower electronic states, 2 runs (115 atoms): 204 to 238 s each on 32 vCPUs (AMD EPYC).", "rev-vdW-DF2 force constants of an adsorbate by finite differences in our DFT code, 4 runs (115 atoms): 784 to 2,984 s each on 16 vCPUs (AMD EPYC, Intel Xeon).", "r²SCAN+rVV10 single point on a slab in our DFT code, with a search for lower electronic states (115 atoms): 1,439 s on 32 vCPUs (Intel Xeon).", "optB88-vdW single point on a slab in our DFT code, with a search for lower electronic states (115 atoms): 209 s on 32 vCPUs (AMD EPYC).", "RPBE single point on a slab in our DFT code, with a search for lower electronic states (115 atoms): 151 s on 32 vCPUs (AMD EPYC)."]}